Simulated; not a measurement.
{"formula": "Sc5Ge4", "space_group": "Pnma", "property": "dilute substitutional solute", "of": {"solute": "As"}, "method": {"name": "r²SCAN supercell, relaxed in a fixed cell and corrected for its strain", "program": "dft", "known_error": "In pure non-magnetic metals, plain r²SCAN missed 22 measured heats of solution by 0.13 eV on average and up to 0.5, 32 changes of volume by 0.6 Å³ and up to 3.8, with transition metals' the worst, and 18 bindings with a vacancy by 0.07 eV and up to 0.2, and all three heats at saturation were 0.3 to 0.7 eV too high; no compound was checked."}, "notes": ["One atom of As took the place of one of Ge or Sc in a supercell of 72 atoms that repeats every 10.2 Å, and the atoms were relaxed in the fixed cell. Each of six unlike sites was calculated.", "An element's sites are numbered in the order in which the structure lists them."], "values": {"replaces": "Ge", "site": ["Ge", "8d", 0.2199, 0.0434, 0.0312], "heat_of_solution_from_its_element_eV": -2.23, "chemical_potential_of_the_replaced_atom_for_that_heat_from_its_element_eV": -0.87, "heat_of_solution_at_saturation_eV": -0.02, "change_of_volume_Å3_per_solute_atom": 2.3}, "structure": {"cell": {"a": 7.162, "b": 13.773, "c": 7.228}, "sites": [["Sc", "4c", 0.2128, 0.25, 0.0025], ["Sc", "8d", 0.0332, 0.1009, 0.6762], ["Sc", "8d", 0.1204, 0.6191, 0.8384], ["Ge", "4c", 0.08, 0.25, 0.3801], ["Ge", "4c", 0.3406, 0.25, 0.6412], ["Ge", "8d", 0.2199, 0.0434, 0.0312]], "relaxed_in": "r²SCAN", "starting_structure": "a calculated one from the Materials Project"}, "ground_state": {"method": "r²SCAN", "program": "dft", "energy_above_hull_meV_per_atom": 0, "magnetic_order": "none"}, "notes_on_the_results": {"notes": ["Its heat of solution on Ge3 is −2.23 eV, counted from black As (space group Cmce, not its usual form), so dissolving it gives off heat. That is for the growth of the host that favours the solute most, with a chemical potential, counted from the element at 0 K, of −0.87 eV for Ge, in equilibrium with solid Sc₄Ge₃ from OQMD. The heat would be −1.94 eV on Ge1, −1.81 eV on Ge2, 1.44 eV on Sc1, 1.58 eV on Sc2 and 1.67 eV on Sc3, in the growth that favours each. So those differences needn't be site preferences. The As prefers the site of Ge3 to that of Sc1 by 3.88 eV where the host is grown poorest in Ge, and the site of Ge3 to that of Sc1 by 3.41 eV where it is poorest in Sc. At saturation the heat on Ge3 is −0.02 eV, with chemical potentials, counted from the elements at 0 K, of −2.21 eV for As and −0.87 eV for Ge, in equilibrium with solid Sc₄Ge₃ from OQMD and solid ScAs from the Materials Project. That heat depends on how stable solid Sc₄Ge₃ really is, for which only a predicted structure was used. With little or no cost even then, it may dissolve far beyond the dilute limit, or form a compound that isn't listed.", "With the As on Ge3, relaxing moves the nearest atoms: 7 Sc by between 0.06 Å inwards and 0.07 Å outwards. The As ends 0.10 Å off the site, and as nearest neighbours has 7 Sc at 2.73 to 2.99 Å. By the cell's stress and the host's bulk modulus, each atom of As would swell the crystal by 2.3 Å³, or 12% of a mean atom's volume. This state has no moments, and no run started with one on the solute.", "On Ge1 the As would change the volume by +0.1 Å³, and has 8 Sc at 2.75 to 3.00 Å and 1 Ge at 2.84 Å. On Ge2 it would change the volume by +1.3 Å³, and has 8 Sc at 2.74 to 3.04 Å and 1 Ge at 2.84 Å. On Sc1 it would change the volume by −4.4 Å³, and has 6 Ge at 2.74 to 3.18 Å and 6 Sc at 3.19 to 3.24 Å. On Sc2 it would change the volume by +5.5 Å³, ends 0.98 Å off the site, and has 3 Ge at 2.51 to 2.83 Å and 1 Sc at 2.89 Å.", "No site between the atoms was calculated. Each cell was relaxed again after the As had been pushed 0.3 Å off its place, so that no symmetry could hold it. That gained no more than 0.02 eV. A lower form may still have been missed. Zero-point motion and the entropy of vibrations are left out."]}, "run_times": {"this_property": ["Choice of a supercell: 2 s on 16 vCPUs (AMD EPYC).", "r²SCAN single point (36 atoms, 216 k-points): 61 s on 16 vCPUs (AMD EPYC).", "r²SCAN single point, 14 runs: from 40 s (36 atoms, 216 k-points) to 4.8 min (72 atoms, 108 k-points) on 16 vCPUs (AMD EPYC), summing to 43 min.", "r²SCAN relaxation in a fixed cell, 18 runs (72 atoms, 16 k-points): from 63 s (4 steps) to 2.4 min (7 steps) on 16 vCPUs (AMD EPYC), summing to 30 min.", "Together these used 20 vCPU-hours.", "Its runs, timed or not, include those on the perfect crystal, but not any shared ones behind its elements' energies and its competing phases."]}}